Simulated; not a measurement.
{"formula": "AlH3", "space_group": "Cmcm", "property": "dielectric response", "method": {"name": "r²SCAN perturbation theory, at 0 K", "program": "dft", "known_error": "In our tests against measurements, in r²SCAN, electronic permittivities of main-group and closed-shell compounds were typically 4% too high (65 crystals), and static ones under 20 were 4% off (85, mostly measured at room temperature)."}, "notes": ["The indices and the reflectance, at normal incidence, hold well below the gap and above the vibrations, and the polarisability is by Clausius and Mossotti's relation. A single permittivity is a mean over directions, and the single index and the reflectance follow from the mean electronic permittivity. The principal indices are listed lowest first, and the birefringence is their spread.", "Tensors have x along a and y in the plane of a and b, and a Born tensor is that of the atom at its site's listed position, with a row for each direction of the field. An element's sites are numbered in the structure's order.", "The listed frequencies are harmonic, at Γ and transverse, with each degenerate set given once. Stability away from Γ wasn't calculated.", "The remaining notes are on the crystal's structure and ground state.", "The gap in r²SCAN is typically 20 to 30% too narrow, by our tests."], "structure": {"cell": {"a": 6.475, "b": 11.053, "c": 6.55}, "sites": [["Al", "4a", 0, 0, 0], ["Al", "8d", 0.25, 0.25, 0], ["H", "4c", 0, 0.0436, 0.25], ["H", "8f", 0, 0.2858, 0.0554], ["H", "8g", 0.2064, 0.7143, 0.25], ["H", "16h", 0.1907, 0.1024, 0.5499]], "relaxed_in": "r²SCAN", "starting_structure": "a calculated one from the Materials Project"}, "values": {"static_permittivity": 8.5, "electronic_permittivity": 3.57, "ionic_permittivity": 4.93, "refractive_index": 1.89, "principal_refractive_indices": [1.878, 1.885, 1.904], "birefringence": 0.025, "reflectance_below_the_gap": 0.095, "electronic_polarisability_Å3_per_formula_unit": 4.3, "static_permittivity_tensor": [[8.39, 0, 0], [0, 8.16, 0], [0, 0, 8.95]], "electronic_permittivity_tensor": [[3.55, 0, 0], [0, 3.53, 0], [0, 0, 3.62]], "born_charges_e": [{"site": "Al1", "mean": 2.6, "tensor": [[2.15, 0, 0], [0, 2.99, -0.38], [0, 0.36, 2.67]]}, {"site": "Al2", "mean": 2.62, "tensor": [[2.82, 0.47, -0.16], [0.42, 2.36, 0.2], [0.21, -0.31, 2.68]]}, {"site": "H1", "mean": -0.89, "tensor": [[-0.5, 0, 0], [0, -0.73, 0], [0, 0, -1.46]]}, {"site": "H2", "mean": -0.88, "tensor": [[-1.46, 0, 0], [0, -0.55, -0.04], [0, 0.03, -0.62]]}, {"site": "H3", "mean": -0.88, "tensor": [[-0.64, 0.08, 0], [0.07, -0.55, 0], [0, 0, -1.44]]}, {"site": "H4", "mean": -0.86, "tensor": [[-0.77, -0.39, -0.02], [-0.39, -1.2, -0.01], [0, 0.01, -0.61]]}], "infrared_active_frequencies_cm-1": [153, 170, 178, 300, 301, 316, 340, 352, 356, 381, 402, 617, 639, 690, 713, 731, 756, 776, 824, 906, 910, 910, 977, 987, 1002, 1021, 1062, 1760, 1763, 1768, 1817, 1827, 1866], "permittivity_that_each_adds": [0.01, 0.0, 0.0, 0.3, 0.31, 0.2, 0.01, 0.02, 0.12, 0.0, 0.02, 1.1, 0.79, 0.07, 0.47, 0.13, 0.25, 0.0, 0.0, 0.03, 0.11, 0.15, 0.0, 0.03, 0.12, 0.02, 0.03, 0.0, 0.21, 0.22, 0.1, 0.1, 0.0], "other_optical_frequencies_cm-1": [150, 174, 204, 319, 329, 436, 519, 622, 653, 669, 678, 766, 771, 773, 825, 833, 880, 907, 955, 994, 1018, 1021, 1071, 1097, 1543, 1575, 1600, 1601, 1760, 1811, 1868, 1957, 1977, 1993, 2053, 2061], "highest_polar_longitudinal_frequency_cm-1": 1994}, "ground_state": {"method": "r²SCAN", "program": "dft", "energy_above_hull_meV_per_atom": 0, "magnetic_order": "none"}, "notes_on_the_results": {"notes": ["Of the 4.93 that the ions add to the mean permittivity, 1.10 comes from the vibration at 617 cm⁻¹ (kinetic energy 94% H), 0.79 from that at 639 cm⁻¹ (95% H) and 0.47 from that at 713 cm⁻¹ (95% H). The lowest vibration that adds 0.1 or more is at 300 cm⁻¹ (90% Al and 10% H), and adds 0.30. The polar vibrations' mean frequency, weighted by what each adds and taken over inverse squares, is 531 cm⁻¹.", "The lowest optical vibration's kinetic energy is 95% Al, and the highest one's 100% H.", "The structure's symmetry forbids piezoelectricity."]}, "run_times": {"this_property": ["r²SCAN DFPT Γ-point phonons, permittivity and Born charges with their ground state (24 atoms, 36 k-points, further k-points of its own for the field's response): 36 s on 16 vCPUs (Intel Xeon)."]}}